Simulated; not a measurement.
{"series": "Fe adatoms at steps of Ni", "what_changes": "the step", "about": "These values are gathered from the members' own records, and the series may have further members that aren't given here. A pair of members is compared in the methods that have both. The methods disagree on it if two put it in opposite orders, each by more than any stated margin, and it's otherwise too close to tell if one is within that margin. Signs are counted likewise. A percentage is null where the mean size is within the margin. Agreement between methods doesn't show that they're right.", "quantities": [{"quantity": "barrier for hopping along the step's foot, in eV", "methods_and_checks": ["Plane-wave PAW in the DFT code. Sites and paths were searched on a learned potential that was corrected to each member's first method, and were converged in every semilocal one, while any hybrid's values are single points. The steps lie only four to six rows apart, and wider terraces weren't tried. That, the slab's thinness and its k-mesh can each move a small value by a large part of itself. A barrier for hopping is the highest saddle on the lowest route that was found from the adatom's lowest site to a copy of it, less that site's energy. Against 5 measured barriers along steps, r²SCAN+rVV10's median error is 35% (0.27 eV), and against 10 measured Ehrlich–Schwoebel barriers it is 0.15 eV (120% of their mean size), with 0.68 eV the worst. PBEsol's are 39% and 136%, and RPBE's 30% and 98%. Always guessing the median measured value would err by 18% and 0.05 eV (44%), so both miss our marks. It was noticed afterwards that one measured descent probably counts from a trap at the step's brink. Counted so, r²SCAN+rVV10's median error falls to 0.10 eV (85%), which still misses. Real steps have kinks, at which descent can be easier."], "members": [{"member": "a B step (with a triangular microfacet) of Ni(111)", "RPBE": 0.335, "r²SCAN+rVV10": 0.386}, {"member": "a close-packed step of Ni(100)", "RPBE": 0.411, "r²SCAN+rVV10": 0.469}, {"member": "an A step (with a square microfacet) of Ni(111)", "RPBE": 0.378, "r²SCAN+rVV10": 0.366}], "agreement": {"margin": 0.02, "r²SCAN+rVV10 against RPBE": {"on_each_member's_sign": {"agree": 3, "disagree": 0}, "on_each_pair's_order": {"agree": 2, "disagree": 0, "too_close_to_tell": 1}, "mean_difference": 0.0323, "mean_absolute_difference_as_percent_of_the_mean_size": 10.8, "mean_absolute_difference_in_changes_between_members_as_percent_of_their_mean_size": 92.1}}}, {"quantity": "Ehrlich–Schwoebel barrier, by a hop, in eV", "methods_and_checks": ["Plane-wave PAW in the DFT code. Sites and paths were searched on a learned potential that was corrected to each member's first method, and were converged in every semilocal one, while any hybrid's values are single points. The steps lie only four to six rows apart, and wider terraces weren't tried. That, the slab's thinness and its k-mesh can each move a small value by a large part of itself. An Ehrlich–Schwoebel barrier is the descent's saddle less that of the terrace's hop. Against 5 measured barriers along steps, r²SCAN+rVV10's median error is 35% (0.27 eV), and against 10 measured Ehrlich–Schwoebel barriers it is 0.15 eV (120% of their mean size), with 0.68 eV the worst. PBEsol's are 39% and 136%, and RPBE's 30% and 98%. Always guessing the median measured value would err by 18% and 0.05 eV (44%), so both miss our marks. It was noticed afterwards that one measured descent probably counts from a trap at the step's brink. Counted so, r²SCAN+rVV10's median error falls to 0.10 eV (85%), which still misses. Real steps have kinks, at which descent can be easier."], "members": [{"member": "a B step (with a triangular microfacet) of Ni(111)", "RPBE": 0.669}, {"member": "a close-packed step of Ni(100)", "RPBE": 0.41, "r²SCAN+rVV10": 0.734}, {"member": "an A step (with a square microfacet) of Ni(111)", "RPBE": 0.626, "r²SCAN+rVV10": 0.754}]}, {"quantity": "Ehrlich–Schwoebel barrier, by exchange, in eV", "methods_and_checks": ["Plane-wave PAW in the DFT code. Sites and paths were searched on a learned potential that was corrected to each member's first method, and were converged in every semilocal one, while any hybrid's values are single points. The steps lie only four to six rows apart, and wider terraces weren't tried. That, the slab's thinness and its k-mesh can each move a small value by a large part of itself. An Ehrlich–Schwoebel barrier is the descent's saddle less that of the terrace's hop. Against 5 measured barriers along steps, r²SCAN+rVV10's median error is 35% (0.27 eV), and against 10 measured Ehrlich–Schwoebel barriers it is 0.15 eV (120% of their mean size), with 0.68 eV the worst. PBEsol's are 39% and 136%, and RPBE's 30% and 98%. Always guessing the median measured value would err by 18% and 0.05 eV (44%), so both miss our marks. It was noticed afterwards that one measured descent probably counts from a trap at the step's brink. Counted so, r²SCAN+rVV10's median error falls to 0.10 eV (85%), which still misses. Real steps have kinks, at which descent can be easier."], "members": [{"member": "a B step (with a triangular microfacet) of Ni(111)", "RPBE": 0.157}, {"member": "a close-packed step of Ni(100)", "RPBE": 0.072, "r²SCAN+rVV10": 0.293}, {"member": "an A step (with a square microfacet) of Ni(111)", "RPBE": 0.323, "r²SCAN+rVV10": 0.474}]}, {"quantity": "energy at the step's foot, from the terrace, in eV", "methods_and_checks": ["Plane-wave PAW in the DFT code. Sites and paths were searched on a learned potential that was corrected to each member's first method, and were converged in every semilocal one, while any hybrid's values are single points. The steps lie only four to six rows apart, and wider terraces weren't tried. That, the slab's thinness and its k-mesh can each move a small value by a large part of itself. It is negative where the step's foot binds the adatom more strongly than the terrace does. It wasn't checked against measurements."], "members": [{"member": "a B step (with a triangular microfacet) of Ni(111)", "RPBE": -0.682}, {"member": "a close-packed step of Ni(100)", "RPBE": -0.359, "r²SCAN+rVV10": -0.372}, {"member": "an A step (with a square microfacet) of Ni(111)", "RPBE": -0.818, "r²SCAN+rVV10": -0.883}]}, {"quantity": "adsorption energy at the step's foot, in eV", "methods_and_checks": ["Plane-wave PAW in the DFT code. Sites and paths were searched on a learned potential that was corrected to each member's first method, and were converged in every semilocal one, while any hybrid's values are single points. The steps lie only four to six rows apart, and wider terraces weren't tried. That, the slab's thinness and its k-mesh can each move a small value by a large part of itself. An adsorption energy is from the clean slab and the free atom, and is negative where the atom binds. Against 26 measured adsorption energies of metal atoms, nearly all on metals, r²SCAN+rVV10's median error is 26% (0.53 eV; always guessing the measured median gives 15%), and it binds too strongly in 21. That misses our mark of 10%."], "members": [{"member": "a B step (with a triangular microfacet) of Ni(111)", "RPBE": -4.079, "r²SCAN+rVV10": -4.729}, {"member": "a close-packed step of Ni(100)", "RPBE": -4.227, "r²SCAN+rVV10": -4.903}, {"member": "an A step (with a square microfacet) of Ni(111)", "RPBE": -4.224, "r²SCAN+rVV10": -4.876}], "agreement": {"margin": 0.02, "r²SCAN+rVV10 against RPBE": {"on_each_member's_sign": {"agree": 3, "disagree": 0}, "on_each_pair's_order": {"agree": 2, "disagree": 0, "too_close_to_tell": 1}, "mean_difference": -0.659, "mean_absolute_difference_as_percent_of_the_mean_size": 15.8, "mean_absolute_difference_in_changes_between_members_as_percent_of_their_mean_size": 17.6}}}]}